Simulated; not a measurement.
{"formula": "CsLiMgS2", "space_group": "I-4m2", "property": "band gap under pressure", "method": {"name": "r²SCAN+rVV10, from cells of slightly less and more volume with the shape and atoms relaxed, at 0 K", "program": "dft", "known_error": "In our tests of r²SCAN on nine mostly stiff crystals without moments, the gap's dE/d ln V was on average 1.0 eV from the measured one and its dE/dP 7 meV per GPa, though a soft crystal's error per GPa can be many times that."}, "notes": ["The remaining notes are on the crystal's structure and ground state.", "The gap in r²SCAN+rVV10 is typically 20 to 30% too narrow, by our tests."], "caution": "Some of these results are doubtful; see the notes after them.", "values": {"gap_slope_with_pressure_meV_per_GPa": -30.3, "gap_slope_with_log_volume_eV": 0.92, "least_direct_gap_slope_with_log_volume_eV": 0.49, "hydrostatic_bulk_modulus_GPa": 30.4}, "structure": {"cell": {"a": 4.17, "c": 14.006}, "sites": [["Cs", "2a", 0, 0, 0], ["Li", "2c", 0, 0.5, 0.25], ["Mg", "2d", 0, 0.5, 0.75], ["S", "4e", 0, 0, 0.3425]], "relaxed_in": "r²SCAN+rVV10", "starting_structure": "a calculated one, made by putting other elements into a structure from the Materials Project or the Crystallography Open Database and relaxing it with the learned potential PET-OMat"}, "ground_state": {"method": "r²SCAN+rVV10", "program": "dft", "energy_above_hull_meV_per_atom": 0, "band_gap_eV": 3.74, "magnetic_order": "none"}, "notes_on_the_results": {"notes": ["With 2% less and more volume (steps of 0.02 in ln V), and the shape and atoms relaxed, the pressure changes by +0.64 and −0.58 GPa, which is a bulk modulus of 30.4 GPa. Each 1% of volume changes a by 0.27% and c by 0.45%.", "The r²SCAN+rVV10 gap changes by −19 meV when squeezed and by +18 meV when stretched, so dE/d ln V is 0.92 eV and dE/dP is −30.3 meV per GPa.", "The least direct gap changes by −10 meV when squeezed and by +9 meV when stretched, so its dE/d ln V is 0.49 eV and its dE/dP is −16.3 meV per GPa.", "A slope of under 1 eV in the volume is within the method's error, so even its sign is unsure."]}, "run_times": {"this_property": ["r²SCAN+rVV10 relaxation in a fixed cell, 5 runs (5 atoms, 400 k-points): from 13 s (1 step) to 19 s (2 steps) on 4 vCPUs (Intel Xeon), summing to 78 s.", "r²SCAN+rVV10 single point with band energies, 3 runs (5 atoms, 72 k-points, bands at 41 k-points): 9 s each on 4 vCPUs (Intel Xeon), summing to 27 s.", "Together these used 7.0 vCPU-minutes."]}}